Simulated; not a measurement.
{"material": "amorphous SiO₂/largely crystalline HfO₂ with an oxide layer of 50% Mo and 50% Zr", "family": "dipole layers between amorphous silica and largely crystalline hafnia", "design": {"dopant": "Zr", "codopant": "Mo", "share": 50}, "added_cations_1e14_per_cm2": {"Mo": 3.63, "Zr": 3.63}, "method": "Learned potentials made this structure. NEP89 quenched the two films, and PET-MAD relaxed them, and then, with every mass set to 25 u, melted the middle of the stack at 5000 K, held it at 3200 K for 4.5 ps, cooled it to 1400 K in 9 ps and then to 100 K, and relaxed it. r²SCAN at 500 eV (PAW, Γ point, dipole correction) then relaxed it for up to 12 steps, towards 0.12 eV/Å. Atoms tagged 0 stayed where the potentials put them, and those tagged 2 moved as one body. The undoped stacks' and crystalline oxides' values were calculated beforehand in the DFT code, with the same PAW files. A threshold shift is the vacuum step of a blank, which is the same stack with a layer of HfO₂, less this stack's.", "check_against_measurements": "This method missed its check: for six elements, differences between mean shifts were 0.32 V off, where 0.25 was allowed and predicting no change gives 0.44. That supports a large change's direction, and not its size. The other quantities are unchecked. No measured shift was compared for Mo. No measured shift was compared for Zr.", "limits": "There is no silicon channel, gate metal or fixed charge, and the layer was put at the interface by hand. The potentials have no explicit long-range electrostatics. PET-MAD's energies favour large dipoles more than r²SCAN's do, so it probably exaggerates differences between layers. The slab's free faces can set its gap. The melt's height is fixed by an assumed volume for each oxide, which the added thickness mostly repeats.", "note": "This is one small glass. Its step scatters from glass to glass by 0.6 to 1.2 V, depending on the layer, so only the mean of many is a prediction. A state's shares are as the DFT code divides it among the atoms, and another division would give other shares.", "zero_of_the_shifts": "The blank only adds HfO₂ to HfO₂, which should shift nothing, yet its vacuum step lies 0.26 ± 0.05 V from that of the stack with no layer, for an unknown cause. So the zero of these shifts is unsure by about that much, and those from the blank were mostly more negative than the measured ones. This layer's mean shift is negative from the blank and positive from the stack with no layer, so the calculation doesn't show which way it moves a threshold.", "threshold_shift_of_all_cells_V": {"mean": -0.153, "standard_error": 0.071, "cells": 123, "mean_from_the_stack_with_no_layer": 0.115}, "r2SCAN": {"vacuum_step_hafnia_less_silica_eV": -1.883, "slab_gap_eV": 2.723, "highest_filled_state_shares": {"O": 0.96, "Si": 0.03, "Hf": 0.0, "Zr": 0.01, "Mo": 0.0}, "lowest_empty_state_shares": {"O": 0.36, "Si": 0.0, "Hf": 0.01, "Zr": 0.02, "Mo": 0.6}, "threshold_shift_V": 0.78, "largest_force_left_eV_per_angstrom": 0.487, "dopants": {"Mo": {"effective_coordination_number": 3.99, "oxygen_bond_angstrom": 1.797, "share_of_its_oxygens_on_Si": 0.11, "share_of_its_oxygens_on_Hf": 0.33}, "Zr": {"effective_coordination_number": 5.68, "oxygen_bond_angstrom": 2.106, "share_of_its_oxygens_on_Si": 0.32, "share_of_its_oxygens_on_Hf": 0.41}}, "Si_O_Si_bridges": 44, "oxygens_on_one_Si": 8, "O_O_bonds": 0}, "structure_from_the_learned_potentials": {"cell_angstrom": [10.5, 10.5, 30.0], "elements": "O Si O Si O O Si Si O Si O Si O O O O Si O O O O Si Si O O O Si O O O O O Si O O O O Si O O O O Si O O Si Si Si O O O Si O O Si O O O O O O Si Si O O O O O Si Si Si Si O O O O O Hf O Hf O Hf O O O O Hf O O O Hf O O O Hf Hf O O O O O Hf O O O Hf O O O O O Hf Hf Hf Hf Hf Hf O O Hf O O O O Hf Hf O Hf O O Hf O Hf O O O O Hf Hf Hf O O O O Zr O O Zr O O Zr O O O O O O Mo O O O O O Mo Mo O Zr O O Mo O O", "tags": "1100011110000011101010000110011010101000100101000000110010011111111111001212111211112212122112111112212212221221121221222122121222221111221212111111111111111111111111111111", "positions_angstrom": [[2.242, 9.767, 13.052], [7.012, 2.415, 11.269], [5.775, 4.204, 5.557], [0.482, 7.724, 6.201], [7.397, 4.171, 7.567], [2.774, 3.533, 9.928], [5.599, 10.448, 10.801], [4.463, 7.888, 11.722], [6.964, 3.75, 12.181], [7.151, 4.893, 6.121], [1.87, 5.605, 8.436], [2.647, 4.184, 8.446], [4.549, 8.046, 6.459], [10.038, 4.964, 7.432], [6.99, 2.68, 9.664], [7.443, 5.423, 10.45], [6.444, 6.546, 9.843], [0.224, 9.252, 5.656], [7.555, 7.726, 9.767], [6.677, 8.81, 7.572], [5.81, 1.361, 11.566], [1.114, 0.074, 6.109], [10.056, 5.0, 5.801], [2.691, 8.866, 8.362], [0.391, 0.531, 7.477], [0.3, 2.883, 10.883], [1.843, 3.23, 11.225], [0.072, 7.45, 7.776], [1.223, 1.496, 5.328], [10.441, 5.936, 10.03], [0.154, 0.659, 12.291], [8.544, 4.627, 5.297], [3.0, 9.483, 9.806], [0.797, 4.043, 5.321], [2.421, 1.941, 12.064], [3.434, 2.932, 5.612], [6.907, 10.219, 9.874], [5.918, 7.465, 7.09], [4.088, 4.281, 7.711], [10.306, 6.548, 5.319], [3.782, 7.397, 13.105], [8.363, 1.619, 7.662], [0.286, 5.98, 8.457], [7.811, 6.096, 13.276], [2.669, 10.062, 6.162], [7.876, 5.094, 11.997], [9.507, 0.617, 8.285], [7.537, 9.067, 8.917], [5.611, 6.534, 8.382], [2.092, 7.518, 6.149], [8.942, 9.605, 8.389], [4.738, 3.371, 6.515], [8.411, 1.788, 11.775], [9.783, 0.954, 9.785], [7.131, 2.637, 8.052], [1.788, 3.089, 7.574], [5.431, 5.414, 13.801], [5.706, 2.26, 7.285], [6.842, 6.506, 6.153], [3.592, 8.52, 19.205], [4.335, 10.417, 9.783], [9.888, 1.587, 11.222], [4.503, 9.13, 15.882], [5.359, 6.739, 11.028], [1.649, 4.701, 11.924], [3.232, 8.182, 10.733], [5.366, 9.242, 11.875], [1.857, 10.384, 10.489], [1.74, 0.41, 12.045], [0.36, 5.687, 11.598], [1.808, 2.898, 5.937], [3.081, 8.616, 6.796], [9.163, 9.632, 17.197], [1.913, 9.039, 24.7], [7.538, 3.953, 15.13], [5.414, 9.036, 24.695], [5.331, 0.286, 21.013], [0.103, 6.97, 20.618], [8.894, 0.276, 21.038], [3.664, 2.639, 24.262], [1.988, 2.824, 20.812], [3.666, 1.675, 20.526], [2.658, 2.979, 15.841], [1.85, 8.024, 20.886], [3.666, 4.109, 22.871], [7.166, 4.107, 22.88], [3.625, 6.989, 20.602], [1.922, 6.596, 24.644], [0.142, 5.583, 19.212], [0.163, 4.112, 22.883], [7.163, 2.634, 24.266], [2.936, 5.524, 14.769], [5.362, 2.823, 20.627], [8.913, 6.595, 24.651], [1.795, 9.462, 19.348], [1.875, 4.36, 19.386], [6.741, 5.809, 18.715], [0.179, 1.146, 15.846], [1.536, 4.868, 17.268], [1.917, 3.787, 24.691], [7.168, 1.382, 22.68], [3.901, 1.842, 17.0], [3.672, 6.637, 22.685], [0.156, 1.386, 22.685], [1.928, 5.524, 21.057], [5.416, 5.226, 23.168], [0.161, 9.357, 22.886], [7.167, 6.635, 22.689], [5.463, 8.043, 20.765], [3.662, 9.357, 22.879], [8.912, 3.786, 24.699], [7.126, 6.869, 20.539], [5.419, 9.536, 19.321], [3.665, 7.888, 24.272], [0.2, 1.693, 20.586], [0.163, 7.89, 24.279], [8.914, 5.227, 23.175], [2.021, 0.272, 20.936], [5.415, 1.343, 24.631], [7.164, 7.887, 24.276], [3.663, 1.382, 22.68], [8.923, 2.762, 20.772], [7.166, 9.354, 22.881], [5.415, 6.593, 24.645], [9.089, 4.208, 19.315], [0.162, 2.639, 24.27], [3.962, 0.602, 18.746], [5.415, 10.471, 23.162], [0.166, 6.638, 22.694], [8.912, 9.038, 24.703], [1.912, 10.474, 23.168], [5.411, 3.785, 24.692], [7.164, 1.694, 20.554], [4.3, 0.241, 15.834], [5.163, 5.975, 16.46], [8.743, 5.486, 20.941], [1.912, 1.347, 24.636], [8.912, 10.474, 23.169], [5.307, 4.317, 19.23], [1.917, 5.228, 23.169], [3.506, 3.081, 18.751], [8.91, 1.344, 24.642], [0.245, 3.084, 19.056], [8.824, 8.044, 20.788], [6.661, 7.251, 17.105], [9.529, 4.881, 12.165], [7.94, 1.587, 16.495], [9.036, 5.533, 14.789], [5.619, 8.123, 15.068], [0.525, 6.168, 14.92], [1.733, 7.955, 13.854], [8.225, 6.781, 16.069], [5.484, 5.457, 20.979], [3.202, 8.211, 15.496], [5.321, 8.919, 17.305], [0.146, 8.329, 19.076], [10.499, 3.784, 15.094], [7.424, 3.16, 16.711], [5.506, 3.034, 17.04], [0.34, 8.986, 14.916], [7.124, 0.311, 19.119], [0.128, 0.352, 19.138], [0.72, 7.071, 12.349], [4.552, 6.426, 14.783], [0.207, 10.049, 16.368], [7.196, 8.27, 18.865], [8.922, 9.568, 19.329], [3.648, 5.588, 19.131], [7.204, 3.213, 18.944], [1.53, 4.484, 15.592], [1.76, 9.865, 17.293], [8.82, 4.233, 17.284]]}, "structure_after_r2SCAN": {"cell_angstrom": [10.5, 10.5, 30.0], "elements": "O Si O Si O O Si Si O Si O Si O O O O Si O O O O Si Si O O O Si O O O O O Si O O O O Si O O O O Si O O Si Si Si O O O Si O O Si O O O O O O Si Si O O O O O Si Si Si Si O O O O O Hf O Hf O Hf O O O O Hf O O O Hf O O O Hf Hf O O O O O Hf O O O Hf O O O O O Hf Hf Hf Hf Hf Hf O O Hf O O O O Hf Hf O Hf O O Hf O Hf O O O O Hf Hf Hf O O O O Zr O O Zr O O Zr O O O O O O Mo O O O O O Mo Mo O Zr O O Mo O O", "tags": "1100011110000011101010000110011010101000100101000000110010011111111111001212111211112212122112111112212212221221121221222122121222221111221212111111111111111111111111111111", "positions_angstrom": [[2.079, 9.822, 13.041], [6.931, 2.438, 11.257], [5.775, 4.204, 5.557], [0.482, 7.724, 6.201], [7.397, 4.171, 7.567], [2.743, 3.589, 9.956], [5.571, 10.455, 10.782], [4.376, 7.946, 11.718], [6.802, 3.76, 12.171], [7.151, 4.893, 6.121], [1.87, 5.605, 8.436], [2.647, 4.184, 8.446], [4.549, 8.046, 6.459], [10.038, 4.964, 7.432], [6.947, 2.682, 9.654], [7.32, 5.418, 10.445], [6.377, 6.577, 9.856], [0.224, 9.252, 5.656], [7.514, 7.735, 9.787], [6.677, 8.81, 7.572], [5.761, 1.358, 11.558], [1.114, 0.074, 6.109], [10.056, 5.0, 5.801], [2.691, 8.866, 8.362], [0.391, 0.531, 7.477], [0.247, 2.929, 10.806], [1.773, 3.284, 11.221], [0.072, 7.45, 7.776], [1.223, 1.496, 5.328], [10.376, 5.915, 10.003], [0.077, 0.734, 12.261], [8.544, 4.627, 5.297], [2.953, 9.534, 9.788], [0.797, 4.043, 5.321], [2.341, 2.0, 12.074], [3.434, 2.932, 5.612], [6.88, 10.214, 9.867], [5.918, 7.465, 7.09], [4.088, 4.281, 7.711], [10.306, 6.548, 5.319], [3.639, 7.515, 13.099], [8.363, 1.619, 7.662], [0.286, 5.98, 8.457], [7.524, 6.121, 13.236], [2.669, 10.062, 6.162], [7.721, 5.096, 11.996], [9.507, 0.617, 8.285], [7.537, 9.067, 8.917], [5.611, 6.534, 8.382], [2.092, 7.518, 6.149], [8.942, 9.605, 8.389], [4.738, 3.371, 6.515], [8.355, 1.881, 11.761], [9.734, 0.944, 9.794], [7.131, 2.637, 8.052], [1.788, 3.089, 7.574], [5.017, 5.419, 13.933], [5.706, 2.26, 7.285], [6.842, 6.506, 6.153], [2.92, 9.126, 18.999], [4.309, 10.43, 9.765], [9.816, 1.659, 11.19], [3.952, 9.39, 15.748], [5.268, 6.795, 11.024], [1.501, 4.72, 11.968], [3.142, 8.249, 10.744], [5.305, 9.275, 11.877], [1.822, 10.461, 10.462], [1.656, 0.48, 12.013], [0.206, 5.687, 11.583], [1.808, 2.898, 5.937], [3.081, 8.616, 6.796], [8.618, 10.087, 16.935], [1.234, 9.741, 24.499], [7.081, 4.053, 14.942], [4.734, 9.739, 24.495], [4.664, 0.946, 20.802], [-0.523, 7.623, 20.393], [8.213, 0.975, 20.821], [2.985, 3.342, 24.061], [1.317, 3.476, 20.582], [3.016, 2.336, 20.306], [2.038, 3.256, 15.588], [1.191, 8.72, 20.702], [2.987, 4.811, 22.67], [6.487, 4.81, 22.679], [2.948, 7.646, 20.406], [1.243, 7.298, 24.444], [-0.525, 6.238, 18.947], [-0.516, 4.814, 22.682], [6.484, 3.337, 24.066], [2.434, 5.873, 14.688], [4.72, 3.498, 20.505], [8.234, 7.297, 24.45], [1.165, 10.146, 19.145], [1.226, 4.973, 19.184], [6.293, 6.364, 18.69], [-0.583, 1.288, 15.091], [1.094, 5.288, 17.108], [1.238, 4.49, 24.491], [6.489, 2.085, 22.48], [3.223, 2.065, 16.72], [2.993, 7.34, 22.485], [-0.523, 2.088, 22.484], [1.231, 6.207, 20.839], [4.737, 5.929, 22.967], [-0.518, 10.06, 22.685], [6.488, 7.338, 22.488], [4.814, 8.691, 20.568], [2.983, 10.06, 22.678], [8.233, 4.489, 24.499], [6.534, 7.56, 20.39], [4.777, 10.121, 19.136], [2.986, 8.591, 24.072], [-0.52, 2.38, 20.368], [-0.516, 8.593, 24.079], [8.235, 5.93, 22.975], [1.361, 0.949, 20.733], [4.736, 2.046, 24.431], [6.485, 8.59, 24.075], [2.984, 2.085, 22.479], [8.174, 3.465, 20.491], [6.487, 10.057, 22.681], [4.736, 7.296, 24.445], [8.367, 4.932, 19.056], [-0.517, 3.342, 24.069], [3.251, 1.127, 18.58], [4.736, 11.173, 22.962], [-0.513, 7.34, 22.493], [8.233, 9.741, 24.503], [1.233, 11.177, 22.968], [4.732, 4.488, 24.492], [6.475, 2.312, 20.34], [3.666, 0.478, 15.588], [4.77, 6.235, 16.502], [8.14, 6.179, 20.766], [1.233, 2.05, 24.436], [8.233, 11.177, 22.969], [4.662, 4.997, 19.125], [1.238, 5.93, 22.969], [2.973, 3.676, 18.556], [8.231, 2.047, 24.442], [-0.472, 3.759, 18.844], [8.228, 8.753, 20.603], [6.165, 7.739, 16.979], [9.36, 4.917, 12.118], [7.652, 2.021, 16.666], [8.461, 5.756, 14.974], [5.137, 8.35, 15.071], [-0.016, 6.324, 14.777], [1.402, 8.071, 13.812], [7.718, 7.31, 15.93], [4.803, 6.147, 20.81], [2.7, 8.398, 15.482], [4.729, 9.343, 17.194], [-0.456, 8.978, 18.847], [9.877, 4.004, 15.305], [6.765, 3.435, 16.563], [4.933, 2.977, 16.528], [-0.068, 9.062, 14.819], [6.453, 0.901, 18.919], [-0.535, 1.009, 18.958], [0.569, 7.1, 12.28], [4.131, 6.548, 14.767], [-0.376, 10.393, 16.009], [6.618, 8.868, 18.694], [8.301, 10.214, 19.092], [2.994, 6.221, 18.967], [6.42, 3.763, 18.626], [0.936, 4.76, 15.48], [1.125, 10.672, 17.044], [7.996, 4.912, 17.033]]}, "run_times": ["melt and quench of 2 cells with the learned potential PET-MAD, 64 runs (172 atoms): 2,144 to 6,633 s each on 4 vCPUs (AMD EPYC, Intel Xeon).", "r²SCAN relaxation, 127 runs (172 atoms): 118 to 975 s each on 16 vCPUs (AMD EPYC, Intel Xeon).", "HSE06 single point, 4 runs (172 atoms): 532 to 841 s each on 16 vCPUs (AMD EPYC)."]}